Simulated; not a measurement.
{"formula": "Ag4Co2F9", "space_group": "C2/c", "property": "electric field gradients and quadrupole couplings", "method": {"name": "r²SCAN+U (U = 2.3 eV on Co)", "program": "dft", "known_error": "In our tests on 74 crystals, none a known magnet or with a U, 83 quadrupole couplings lay typically 10% from the measured ones, but small ones can be far off, and in four salts with nearly degenerate d orbitals Fe's Mössbauer splittings were mostly 1.6 to 3 times too large."}, "notes": ["The gradients are for atoms at rest. Vzz is the tensor's principal value of largest size. A coupling is the size of eQVzz/h, for the isotope's tabulated quadrupole moment Q (Stone, IAEA, INDC(NDS)-0833, 2021). A site's number counts its element's sites in the structure's order.", "The gradients are those of the magnetic state, whose order, uneven filling of the orbitals or slight distortion can give a site a gradient or an asymmetry that the structure's symmetry forbids. Where it makes a site's atoms differ, the largest is given. An NQR line leaves out the hyperfine field of that order, which would split it.", "The remaining notes are on the crystal's structure and ground state.", "r²SCAN+U can choose the wrong magnetic order, or give one to a crystal that really has none."], "caution": "Some of these results are doubtful; see the notes after them.", "values": {"sites": {"Ag1": {"Vzz_1e21_V_per_m2": 4.37, "asymmetry": 0.14}, "Ag2": {"Vzz_1e21_V_per_m2": 2.97, "asymmetry": 0.53}, "Co": {"Vzz_1e21_V_per_m2": 9.05, "asymmetry": 0.84, "Vzz_axis": "at 57° to its shortest bond (to F)", "isotope": "59Co", "quadrupole_coupling_size_MHz": 91.9, "highest_NQR_line_MHz": 18.2}, "F1": {"Vzz_1e21_V_per_m2": -3.88, "asymmetry": 0.2}, "F2": {"Vzz_1e21_V_per_m2": -6.12, "asymmetry": 0.58}, "F3": {"Vzz_1e21_V_per_m2": -4.56, "asymmetry": 0.66}, "F4": {"Vzz_1e21_V_per_m2": -6.23, "asymmetry": 0.85}, "F5": {"Vzz_1e21_V_per_m2": 6.4, "asymmetry": 0.32}}}, "structure": {"cell": {"a": 10.217, "b": 5.782, "c": 14.356, "beta": 91.43}, "sites": [["Ag", "8f", 0.167, 0.0259, 0.1966], ["Ag", "8f", 0.1741, 0.0024, 0.4823], ["Co", "8f", 0, 0.4737, 0.8526], ["F", "4e", 0, 0.2689, 0.25], ["F", "8f", 0.0103, 0.1836, 0.5793], ["F", "8f", 0.1239, 0.3385, 0.7531], ["F", "8f", 0.1486, 0.3593, 0.0974], ["F", "8f", 0.1572, 0.386, 0.4082]], "relaxed_in": "r²SCAN+U (U = 2.3 eV on Co)", "starting_structure": "a calculated one from the Alexandria database"}, "ground_state": {"method": "r²SCAN+U", "program": "dft", "energy_above_hull_meV_per_atom": 56, "magnetic_order": "ferromagnetic", "kind_of_order_is_decided_in_this_method": false}, "notes_on_the_results": {"notes": ["By Löwdin's projections, Co's d orbitals hold 7.06 electrons, and dxy + dx²−y² − (dxz + dyz)/2 − dz² is +0.27, with z along the axis of Vzz. These counts move charge from anions to cations, so they compare only between sites with like neighbours, and to about 0.03 electron. A positive imbalance makes Vzz more positive, but uneven p orbitals, which aren't counted, often outweigh it.", "At Ag1, Ag2, F1, F2, F3, F4 and F5, a coarser mesh of k-points may change the gradient by up to a quarter, or by 0.04 × 10²¹ V/m² where it is small.", "Where the asymmetry is near 1, Vzz's sign and axis say little.", "The remaining notes are on the crystal's structure and ground state.", "The crystal's relaxation began in space group P-1 with 30 atoms in the primitive cell, and ended within 0.03 Å of the higher symmetry of space group C2/c.", "The magnetic order is undecided, since the lowest states are too close to rank with confidence.", "The electrons with a U may settle in several states, and this is the lowest that a search found in this cell.", "The ground state's Fermi level lies about 0.2 eV below a gap of about 1.6 eV, with 2 holes between them for every 30 atoms.", "The crystal comes out as a metal with its U, which suits insulators: a U favours moments, and an order of charges or orbitals that would open a gap can be missed."]}, "run_times": {"this_property": ["r²SCAN+U single point with electric field gradients, 2 runs (30 atoms, spin-polarised): 6.9 min (140 k-points) and 12 min (270 k-points) on 16 vCPUs (Intel Xeon).", "r²SCAN+U single point (30 atoms, 270 k-points, spin-polarised): 39 min on 16 vCPUs (Intel Xeon).", "Together these used 15 vCPU-hours."]}}